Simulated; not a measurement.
{"formula": "Ag3NSeO3", "space_group": "R3c", "property": "point defect", "of": {"defect": "interstitial Ag"}, "method": {"name": "DD-RSH-CAM supercell at one k-point, with the atoms held where r²SCAN left them after a search in PBEsol, and corrected for its size", "program": "VASP 6.6.1, with our DFT code for the band gap and the permittivities, and pydefect 0.10.1 for the correction", "known_error": "This sort of defect wasn't checked systematically, but donors' levels deeper than 0.1 eV were 0.4 eV from measured ones on average, and anion vacancies' 0.2 eV."}, "notes": ["Charges from +3 to −1 were calculated, in a supercell of 64 atoms whose images lie 10.5 Å apart. There, at one mean-value k-point, away from Γ, VASP relaxed nine defect structures with PBEsol, and then, with r²SCAN, the best at each charge that the defect held. A relaxation stops, often at its first step in the second functional, once it is predicted to gain under 4 meV more in the first or 8 meV in the second, and that gain is counted. One that runs out of steps may have up to 50 meV left. The size correction (after Kumagai and Oba) uses a static permittivity of 8.1 to 10.6 by axis.", "Where Ag has a partly filled d or f shell, its levels are less sure, since its structures and spins come from semilocal functionals, and a hybrid too can misplace such a shell.", "Only its likeliest places were calculated, so a lower one may have been missed. Only the nearest neighbours are listed, so longer bonds may be left out.", "The remaining notes are on the crystal's structure and ground state.", "r²SCAN puts Cu's and Ag's filled d levels too high, so such a compound's gap is typically 0.8 to 1.5 eV too narrow, and can close."], "caution": "Some of these results are doubtful; see the notes after them.", "structure": {"cell": {"a": 8.462, "c": 11.555}, "sites": [["Ag", "18b", 0.0609, 0.2614, 0], ["N", "6a", 0, 0, 0.068], ["Se", "6a", 0, 0, 0.2174], ["O", "18b", 0.0733, 0.2086, 0.2726]], "relaxed_in": "r²SCAN", "starting_structure": "a measured one from the Crystallography Open Database"}, "values": {"host_band_gap_eV": 2.58, "stable_charges": [1, 0], "transition_levels": [{"charges": "+1/0", "above_valence_band_eV": 2.5, "below_conduction_band_eV": 0.08, "kind": "shallow donor"}]}, "ground_state": {"method": "r²SCAN", "program": "our DFT code", "energy_above_hull_meV_per_atom": 327, "magnetic_order": "none"}, "notes_on_the_results": {"notes": ["VASP then ran DD-RSH-CAM on two of the defect's structures and on the perfect cell, with the atoms held. Those are the states that were stable in r²SCAN or might become so, with any other spin that lay lowest in PBEsol but that neither of the two could hold, and the hybrid hasn't tested any other charge. The valence-band top is the perfect cell's highest level, moved by r²SCAN's step from its k-point to the true top, and the gap of 2.6 eV is DD-RSH-CAM's by our DFT code. DD-RSH-CAM's share of exact exchange falls from 100% at short range to 20% at long range, which is the inverse of the crystal's electronic permittivity, and is half way between at 0.4 Å.", "As the Fermi level rises through the gap, the defect's charge goes from +1 to 0. (+1/0) is shallow: no deeper state of its electron was found, and a hydrogen-like model with a calculated band mass of 0.47 free-electron masses binds it by roughly 0.082 eV. No negative state was found to be stable in the gap.", "Counting from the valence-band top, the study from r²SCAN's energies, in HSE06's gap of 1.9 eV, has (+1/0) shallow, about 0.082 eV from the conduction-band bottom by a hydrogen-like model.", "At a charge of +1, it has 1 N at 2.35 Å, 3 O at 2.35 to 2.45 Å and 4 Ag at 2.63 to 2.85 Å, and 2 Ag atoms have moved 0.7 to 0.8 Å away from it.", "In DD-RSH-CAM some of the charge is in a band at a charge of 0, so that state is left out.", "These further numbers aren't settled. A state at a charge of 0 isn't counted, since some of the charge is in a band. If it is counted, then by DD-RSH-CAM's own states, at +1 and 0, (+1/0) lies 0.28 eV inside the conduction band. The energy of so spread an electron depends on the cell. At its one k-point, the perfect crystal's lowest empty level lies 0.63 eV above the conduction-band bottom, and the electron gains up to 0.35 eV by exchange with itself.", "A shallow level's depth isn't the hybrid's own, since the model takes its mass and permittivity from the study in r²SCAN. In our tests on nine oxides of Zn, Cd or main-group metals, DD-RSH-CAM's gap was always wider than the measured one, by 0.7 eV on average. So this gap may be too wide, and levels may lie nearer one edge or both than is given."]}, "run_times": {"this_property": ["Our DFT code, r²SCAN DFPT permittivity and Born charges with their ground state (16 atoms, 108 k-points, further k-points of its own for the field's response): 73 s on 16 vCPUs (AMD EPYC).", "Our DFT code, RPA@r²SCAN dielectric matrix at one q-point with its ground state (16 atoms, 4 k-points, 996 empty bands, 150 eV screening cutoff): 23 s on 16 vCPUs (AMD EPYC).", "Our DFT code, DD-RSH-CAM single point (16 atoms, 80 k-points): 1.8 min on 16 vCPUs (AMD EPYC).", "Our DFT code, r²SCAN single point (16 atoms, 50 k-points): 12 s on 4 vCPUs (AMD EPYC).", "Our DFT code, HSE06 single point (16 atoms, 80 k-points): 56 s on 16 vCPUs (AMD EPYC).", "Our DFT code, r²SCAN single point with band energies (16 atoms, 108 k-points, bands at 4 k-points): 10 s on 4 vCPUs (AMD EPYC).", "Our DFT code, r²SCAN DFPT Γ-point phonons, permittivity and Born charges with their ground state (16 atoms, 108 k-points, further k-points of its own for the field's response): 1.9 min on 16 vCPUs (AMD EPYC).", "pydefect, finite-size charge corrections, 10 runs: 2 to 3 s each on 4 vCPUs, summing to 26 s.", "Its runs, timed or not, include those on the perfect crystal, and the semilocal search for the defect's structures."]}}